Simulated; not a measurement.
{"formula": "MnFeZn4", "space_group": "P4/mmm", "property": "magnetic moments under pressure", "method": {"name": "r²SCAN, from cells of slightly less and more volume with the shape and atoms relaxed, at 0 K", "program": "dft", "known_error": "In our tests of r²SCAN on three strongly magnetic metals, the net moment's fall with pressure was within 12% of the measured one in two of them, but three times too small in YFe₂, and in 29 crystals whose d ln m/d ln V was 1 or more, another meta-GGA found no magnetic order in half, and typically differed by a factor of two in the rest."}, "notes": ["The remaining notes are on the crystal's structure and ground state.", "r²SCAN puts the magnetic metals Cr, Fe and Co too low in energy beside many of their compounds, so one that has been made can seem unstable, most of all where that element is among its competing phases.", "r²SCAN can give a metal moments that are too large, or that the real one lacks, and can choose the wrong order."], "values": {"log_moment_slope_with_log_volume": 0.75, "hydrostatic_bulk_modulus_GPa": 101}, "structure": {"cell": {"a": 2.679, "c": 11.34}, "sites": [["Mn", "1a", 0, 0, 0], ["Fe", "1d", 0.5, 0.5, 0.5], ["Zn", "2g", 0, 0, 0.339], ["Zn", "2h", 0.5, 0.5, 0.1694]], "relaxed_in": "r²SCAN", "starting_structure": "a calculated one from the Alexandria database"}, "ground_state": {"method": "r²SCAN", "program": "dft", "energy_above_hull_meV_per_atom": 43, "magnetic_order": "ferromagnetic"}, "notes_on_the_results": {"notes": ["With 2% less and more volume (steps of 0.02 in ln V), and the shape and atoms relaxed, in the same magnetic order, the pressure changes by +2.01 and −2.04 GPa, which is a bulk modulus of 101 GPa. Each 1% of volume changes a by 0.38% and c by 0.23%.", "The integral of the spin density's size, which is 1.23 μB per atom, changes by −1.83% when squeezed and by +1.19% when stretched, so d ln m/d ln V is 0.75. The net moment changes by −0.157 and +0.082 μB per formula unit."]}, "run_times": {"this_property": ["r²SCAN relaxation in a fixed cell, 7 runs (6 atoms, 972 k-points, spin-polarised): from 8 s (1 step) to 26 s (4 steps) on 16 vCPUs (Intel Xeon), summing to 2.1 min."]}}